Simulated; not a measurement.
{"formula": "Sc8O2N", "space_group": "P-3m1", "property": "magnetic moments under pressure", "method": {"name": "r²SCAN, from cells of slightly less and more volume with the shape and atoms relaxed, at 0 K", "program": "dft", "known_error": "In our tests of r²SCAN on three strongly magnetic metals, the net moment's fall with pressure was within 12% of the measured one in two of them, but three times too small in YFe₂, and in 29 crystals whose d ln m/d ln V was 1 or more, another meta-GGA found no magnetic order in half, and typically differed by a factor of two in the rest."}, "caution": "The crystal's structure or ground state is in some doubt; see the notes after the results.", "values": {"log_moment_slope_with_log_volume": 0.05, "hydrostatic_bulk_modulus_GPa": 74.7}, "structure": {"cell": {"a": 6.661, "c": 5.47}, "sites": [["Sc", "2d", "1/3", "2/3", 0.2941], ["Sc", "6i", 0.1618, 0.8382, 0.7746], ["O", "2d", "1/3", "2/3", 0.6689], ["N", "1a", 0, 0, 0]], "relaxed_in": "r²SCAN", "starting_structure": "a calculated one from the Alexandria database"}, "ground_state": {"method": "r²SCAN", "program": "dft", "energy_above_hull_meV_per_atom": 109, "magnetic_order": "antiferromagnetic", "kind_of_order_is_decided_in_this_method": false}, "notes_on_the_results": {"notes": ["With 2% less and more volume (steps of 0.02 in ln V), and the shape and atoms relaxed, in the same magnetic order, the pressure changes by +1.54 and −1.45 GPa, which is a bulk modulus of 74.7 GPa. Each 1% of volume changes a by 0.22% and c by 0.57%.", "The integral of the spin density's size, which is 0.33 μB per atom, changes by −0.19% when squeezed and by +0.01% when stretched, so d ln m/d ln V is 0.05.", "The remaining notes are on the crystal's structure and ground state.", "The magnetic order is undecided, since the lowest states are too close to rank with confidence. Only some starts reach its moments, and DFT often gives such a metal moments that the real one lacks, so this one's may not be real."]}, "run_times": {"this_property": ["r²SCAN relaxation in a fixed cell, 7 runs (22 atoms, 288 k-points, spin-polarised): from 66 s (1 step) to 3.1 min (5 steps) on 16 vCPUs, summing to 12 min."]}}